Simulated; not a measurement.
{"formula": "CaY4Si3O13", "space_group": "P6_3", "property": "band gap", "method": {"name": "HSE06, without phonons or spin–orbit coupling, but for the values that name the coupling", "program": "dft"}, "values": {"band_gap_eV": 6.44, "gap_type": "direct", "valence_top_at": "Γ", "conduction_bottom_at": "Γ", "least_direct_gap_eV": 6.44, "band_gap_with_spin_orbit_eV": 6.44}, "structure": {"cell": {"a": 9.346, "c": 6.79}, "sites": [["Ca", "2b", "1/3", "2/3", 0.0006], ["Y", "2b", "1/3", "2/3", 0.4972], ["Y", "6c", 0.0031, 0.7661, 0.2471], ["Si", "6c", 0.0273, 0.6288, 0.7493], ["O", "2a", 0, 0, 0.2445], ["O", "6c", 0.0893, 0.751, 0.558], ["O", "6c", 0.0914, 0.7547, 0.9364], ["O", "6c", 0.1255, 0.5261, 0.7402], ["O", "6c", 0.1705, 0.4865, 0.2561]], "relaxed_in": "r²SCAN", "starting_structure": "a guess, made by putting other elements into another crystal's structure, and relaxing or resizing it with learned potentials"}, "ground_state": {"method": "r²SCAN", "program": "dft", "energy_above_hull_meV_per_atom": 0, "band_gap_eV": 5.49, "magnetic_order": "none"}, "notes_on_the_results": {"notes": ["Spin–orbit coupling doesn't change the gap in r²SCAN on this structure, and so is taken not to change HSE06's."], "on_the_method": {"known_error": "In our tests on 19 crystals other than halides to which it gave over 6 eV, HSE06 missed the measured gap, mostly an edge of absorption, by 0.65 eV on average, and was usually too narrow."}}, "run_times": {"this_property": ["HSE06 single point with band energies (42 atoms, 12 k-points, bands at 5 k-points): 65 s on 16 vCPUs (AMD EPYC).", "r²SCAN+SOC single point with band energies (42 atoms, 36 k-points, with a search for the band edges over many further k-points): 2.2 min on 16 vCPUs (AMD EPYC).", "Together these used 52 vCPU-minutes.", "Of these, the runs added for a study of the band edges with spin–orbit coupling (methods run: r²SCAN+SOC) used 35 vCPU-minutes.", "A calculation may also rest on runs that weren't added for it."]}}